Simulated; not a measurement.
{"material": "amorphous Sc₀.₆La₀.₄O₁.₅ on monolayer MoS₂", "family": "amorphous insulators on monolayer channels", "design": {"channel": "MoS2", "host": "Sc", "guest": "La", "share": 0.4, "nitrogen": 0}, "what": "one periodic stack of amorphous Sc₀.₆La₀.₄O₁.₅ and monolayer MoS₂, with two interfaces", "formula": "La18Mo12Sc26H8O70S24", "method": "A stack is periodic, with one perfect trigonal prismatic sheet of 12 formula units between the two faces of a film of the insulator. The film was melted and quenched alone by the learned potential PET-MAD, with every mass set to 25 u, and four hydrogens on each face, which extra anions balance (two H₂O in an oxide). Restraints kept it within 21 Å, the anions apart, and each hydrogen on an anion near its face. That potential, with D3's dispersion, laid the sheet on the film and set the stack's height. Then r²SCAN+rVV10 relaxed its atoms for up to about eight steps at Γ, and r²SCAN at one other k-point lined up the sheet and the film's middle by the potentials at their atoms. The insulator's edges are medians over 6 cells of the glass alone, which PET-MAD quenched and r²SCAN relaxed. They are from PBE0 with 1/ε∞ of exact exchange, in one snapshot of PET-MAD's zero-point and 300 K vibrations. The sheet is cut from the 2H crystal, as r²SCAN+rVV10 relaxes that. Its edges are the free sheet's in HSE06, each moved as spin–orbit coupling moves r²SCAN's. The code is our DFT code, but for the crystal, the spin–orbit shifts and the glass's ε∞, which are VASP's.", "check_against_measurements": {"summary": "This method failed its check, against 20 barriers for holes by photoemission on MoS₂ and WS₂ of one or more layers. A change of insulator was 1.31 eV off (root mean square), where 0.5 was allowed and predicting no change gives 1.28. The values were 1.0 eV off, and the worst, one each of TiO₂ and ZnO, 2.5 eV. Three changes of channel on silica were 0.95 eV off, against 0.57. Six conduction edges by internal photoemission were from 0.4 eV too low to 1.4 eV too high. These figures are from before hydrogen was tethered to the anions in the melt. The channel's gap, which the barrier for electrons subtracts, is unchecked, as are the density, the permittivity and the bonds.", "properties": {}}, "caveats": ["The barriers rest on the dipoles of the film's faces, which the potential and the assumed amount of hydrogen set, and the standard errors leave that out. The potential feels no long-range field, and nothing keeps a film unpolarised. So a stack's barriers are for the film's middle, between faces whose own can differ by 2 eV. An insulator that is grown on a sheet may meet it quite differently, and its screening of the sheet's gap isn't included.", "A stack has a gap if r²SCAN gives it over 0.3 eV at its one k-point. The others are averaged in, and the mean is unsound if they are the majority.", "By our own rule, a cell is partly crystallised if its cations' strongest Bragg peak is over half a perfect crystal's. Glassy ones have 0.15 to 0.4 of it, and some lie between.", "The hybrid's gaps of these glasses can miss those of real films by about 2 eV either way. Silica's is 9.9 eV against a measured 8.9 (Afanas'ev and Stesmans, 2000).", "The quick quench leaves defects in some films, such as molecules of water, or silicon with under four anions."], "this_stack": {"electron_barrier_ev": 3.648, "hole_barrier_ev": -0.118, "r2scan_gap_at_one_k_point_ev": 0.914}, "mean_of_all_stacks": {"electron_barrier_ev": 3.569, "hole_barrier_ev": -0.037, "percent_with_a_gap": 100.0}, "partly_crystallised": false, "strongest_bragg_peak_of_the_cations": 0.276, "closest_pair_across_without_hydrogen": {"atoms": "S–O", "angstrom": 2.86}, "hydrogens_on_no_anion": 0, "oxygens_with_two_or_more_hydrogens": 0, "quench_ps": 15.0, "structure_from_learned_potential": {"lattice_angstrom": [[11.0, 0.0, 0.0], [-5.5, 9.526, 0.0], [0.0, 0.0, 25.542]], "sites_fractional": [["Mo", 0.1688, 0.6743, 0.07], ["S", 0.8343, 0.3388, 0.0105], ["S", 0.8349, 0.3427, 0.1324], ["Mo", 0.3353, 0.0079, 0.0711], ["S", 0.0014, 0.6751, 0.0089], ["S", 0.0001, 0.6774, 0.1285], ["Mo", 0.1703, 0.1746, 0.0723], ["S", 0.8332, 0.8429, 0.01], ["S", 0.8354, 0.8409, 0.1325], ["Mo", 0.3351, 0.5075, 0.0716], ["S", 0.0019, 0.1735, 0.0132], ["S", 0.0013, 0.174, 0.1331], ["Mo", 0.5011, 0.841, 0.0716], ["S", 0.1676, 0.505, 0.0103], ["S", 0.1689, 0.5086, 0.1319], ["Mo", 0.5002, 0.3396, 0.0713], ["S", 0.1707, 0.0105, 0.0099], ["S", 0.1681, 0.0063, 0.132], ["Mo", 0.6678, 0.6752, 0.0712], ["S", 0.335, 0.3414, 0.011], ["S", 0.3367, 0.3425, 0.133], ["Mo", 0.8331, 0.0064, 0.0724], ["S", 0.5005, 0.6742, 0.0107], ["S", 0.5015, 0.6747, 0.1327], ["Mo", 0.6678, 0.1743, 0.0718], ["S", 0.3365, 0.842, 0.01], ["S", 0.3338, 0.8408, 0.1317], ["Mo", 0.8345, 0.5068, 0.0701], ["S", 0.5022, 0.1742, 0.0106], ["S", 0.501, 0.1745, 0.1325], ["Mo", 0.0016, 0.8441, 0.0697], ["S", 0.6666, 0.5073, 0.0105], ["S", 0.6682, 0.507, 0.131], ["Mo", 0.0016, 0.3415, 0.0723], ["S", 0.6682, 0.0081, 0.011], ["S", 0.6669, 0.0078, 0.1327], ["O", 0.1635, 0.6929, 0.563], ["La", 0.8193, 0.8125, 0.7877], ["Sc", 0.1988, 0.3371, 0.6013], ["O", 0.7109, 0.5495, 0.3323], ["Sc", 0.0287, 0.4887, 0.5881], ["Sc", 0.6721, 0.7837, 0.6554], ["O", 0.6384, 0.5844, 0.7551], ["La", 0.1559, 0.1904, 0.8068], ["O", 0.3666, 0.9083, 0.809], ["O", 0.8478, 0.8509, 0.3968], ["La", 0.4982, 0.7428, 0.3416], ["O", 0.6937, 0.5053, 0.4364], ["O", 0.1871, 0.3678, 0.7467], ["O", 0.1864, 0.4932, 0.6419], ["O", 0.1387, 0.8829, 0.2725], ["La", 0.9025, 0.8101, 0.3099], ["O", 0.509, 0.0973, 0.4685], ["La", 0.3507, 0.7488, 0.6319], ["O", 0.8041, 0.8668, 0.5895], ["Sc", 0.807, 0.0138, 0.4141], ["Sc", 0.4695, 0.8283, 0.7564], ["O", 0.5262, 0.296, 0.5544], ["Sc", 0.5307, 0.4652, 0.3848], ["Sc", 0.5198, 0.481, 0.5789], ["O", 0.2223, 0.672, 0.455], ["La", 0.5933, 0.5397, 0.254], ["O", 0.3809, 0.3579, 0.6379], ["O", 0.0169, 0.178, 0.6277], ["O", 0.9781, 0.4742, 0.3373], ["O", 0.2122, 0.0965, 0.5777], ["Sc", 0.9406, 0.3194, 0.3985], ["O", 0.8882, 0.5318, 0.548], ["O", 0.343, 0.8769, 0.3818], ["O", 0.1359, 0.2224, 0.8963], ["O", 0.8784, 0.2422, 0.7412], ["O", 0.9503, 0.4931, 0.4441], ["O", 0.085, 0.3765, 0.5427], ["O", 0.8524, 0.1867, 0.4595], ["La", 0.1128, 0.7638, 0.7714], ["La", 0.736, 0.3365, 0.4946], ["O", 0.994, 0.5232, 0.7501], ["O", 0.2826, 0.777, 0.7157], ["O", 0.7464, 0.1826, 0.561], ["O", 0.8085, 0.9266, 0.7057], ["La", 0.1913, 0.2611, 0.3515], ["O", 0.0514, 0.6053, 0.2307], ["O", 0.5913, 0.0194, 0.7293], ["O", 0.9868, 0.3967, 0.8625], ["O", 0.572, 0.4882, 0.8854], ["O", 0.1349, 0.0188, 0.3651], ["O", 0.7343, 0.2968, 0.3915], ["O", 0.7322, 0.1739, 0.8375], ["La", 0.41, 0.4716, 0.7167], ["Sc", 0.1835, 0.9005, 0.5679], ["La", 0.04, 0.9845, 0.6712], ["O", 0.4726, 0.8455, 0.5146], ["O", 0.6016, 0.9245, 0.6099], ["Sc", 0.6068, 0.4555, 0.8147], ["Sc", 0.5495, 0.031, 0.5516], ["O", 0.8343, 0.6598, 0.2364], ["Sc", 0.0507, 0.408, 0.7082], ["O", 0.6499, 0.6311, 0.5264], ["O", 0.926, 0.7607, 0.4924], ["Sc", 0.0405, 0.9136, 0.434], ["O", 0.8509, 0.6059, 0.8295], ["Sc", 0.8622, 0.3722, 0.8039], ["La", 0.9278, 0.109, 0.5341], ["Sc", 0.2686, 0.9718, 0.3348], ["Sc", 0.6166, 0.7982, 0.5461], ["O", 0.6267, 0.851, 0.8011], ["Sc", 0.3599, 0.8773, 0.46], ["Sc", 0.7544, 0.0602, 0.7842], ["O", 0.9309, 0.7407, 0.7193], ["O", 0.6933, 0.6012, 0.6321], ["Sc", 0.0415, 0.6576, 0.4925], ["Sc", 0.8332, 0.5137, 0.3796], ["O", 0.4113, 0.3128, 0.7854], ["La", 0.4661, 0.1408, 0.7486], ["O", 0.0171, 0.7241, 0.3822], ["Sc", 0.4043, 0.1804, 0.6253], ["O", 0.157, 0.433, 0.3986], ["O", 0.6304, 0.9722, 0.3777], ["O", 0.0842, 0.9682, 0.7775], ["O", 0.9501, 0.1608, 0.3637], ["O", 0.4924, 0.7117, 0.6991], ["Sc", 0.7289, 0.7055, 0.4552], ["La", 0.7496, 0.1504, 0.6582], ["O", 0.6605, 0.7528, 0.2836], ["O", 0.4798, 0.6448, 0.5953], ["La", 0.9019, 0.1977, 0.8988], ["Sc", 0.8408, 0.704, 0.571], ["Sc", 0.1036, 0.4994, 0.2777], ["Sc", 0.5645, 0.1136, 0.3868], ["O", 0.2612, 0.6472, 0.3163], ["O", 0.3531, 0.3369, 0.4241], ["O", 0.2857, 0.0898, 0.6893], ["O", 0.0183, 0.8101, 0.6126], ["O", 0.3332, 0.3832, 0.5362], ["O", 0.429, 0.4735, 0.3206], ["O", 0.1364, 0.3357, 0.2635], ["Sc", 0.1471, 0.6366, 0.3809], ["La", 0.2934, 0.5042, 0.4729], ["O", 0.7467, 0.8991, 0.4841], ["La", 0.3275, 0.1878, 0.4937], ["O", 0.4417, 0.1518, 0.3413], ["O", 0.3817, 0.9858, 0.5953], ["O", 0.6824, 0.3543, 0.7724], ["O", 0.5309, 0.6354, 0.4173], ["O", 0.203, 0.9075, 0.4856], ["O", 0.9111, 0.061, 0.8264], ["O", 0.9066, 0.4024, 0.6507], ["O", 0.5843, 0.2391, 0.6685], ["La", 0.7863, 0.5083, 0.6963], ["O", 0.0743, 0.087, 0.4697], ["H", 0.9013, 0.6273, 0.23], ["H", 0.0856, 0.6246, 0.1954], ["H", 0.1292, 0.807, 0.2502], ["H", 0.0918, 0.2715, 0.2349], ["H", 0.5606, 0.4914, 0.9222], ["H", 0.4061, 0.9318, 0.8436], ["H", 0.857, 0.6086, 0.8671], ["H", 0.211, 0.286, 0.9188]]}, "structure_after_r2scan": {"lattice_angstrom": [[11.0, 0.0, 0.0], [-5.5, 9.526, 0.0], [0.0, 0.0, 25.542]], "sites_fractional": [["Mo", 0.1912, 0.7075, 0.0683], ["S", 0.8585, 0.3735, 0.0079], ["S", 0.8574, 0.375, 0.1305], ["Mo", 0.3578, 0.0403, 0.0688], ["S", 0.0245, 0.708, 0.007], ["S", 0.024, 0.7099, 0.1284], ["Mo", 0.1928, 0.2075, 0.0699], ["S", 0.8573, 0.8752, 0.0076], ["S", 0.8583, 0.8733, 0.1305], ["Mo", 0.3584, 0.5403, 0.0686], ["S", 0.0261, 0.2075, 0.0105], ["S", 0.0248, 0.2071, 0.1312], ["Mo", 0.5242, 0.8736, 0.069], ["S", 0.1905, 0.5393, 0.0077], ["S", 0.1934, 0.5416, 0.1297], ["Mo", 0.5243, 0.3735, 0.0681], ["S", 0.1924, 0.0426, 0.0075], ["S", 0.1914, 0.0396, 0.1303], ["Mo", 0.6916, 0.7077, 0.069], ["S", 0.3572, 0.373, 0.0075], ["S", 0.3601, 0.3752, 0.1304], ["Mo", 0.8573, 0.04, 0.07], ["S", 0.5247, 0.7072, 0.0077], ["S", 0.5246, 0.7068, 0.1302], ["Mo", 0.6914, 0.2078, 0.0691], ["S", 0.3583, 0.874, 0.0075], ["S", 0.3572, 0.8734, 0.13], ["Mo", 0.8582, 0.5409, 0.0686], ["S", 0.5248, 0.2068, 0.0074], ["S", 0.5243, 0.2076, 0.1299], ["Mo", 0.0248, 0.8755, 0.0682], ["S", 0.6917, 0.5413, 0.0076], ["S", 0.6902, 0.5393, 0.1293], ["Mo", 0.0246, 0.3747, 0.07], ["S", 0.6917, 0.041, 0.0082], ["S", 0.6901, 0.0405, 0.1305], ["O", 0.1535, 0.6803, 0.5635], ["La", 0.8129, 0.8029, 0.7872], ["Sc", 0.1902, 0.3271, 0.6022], ["O", 0.7063, 0.5435, 0.3318], ["Sc", 0.0182, 0.4757, 0.5893], ["Sc", 0.6624, 0.772, 0.6561], ["O", 0.6313, 0.5716, 0.7583], ["La", 0.1501, 0.1776, 0.8065], ["O", 0.3631, 0.897, 0.8109], ["O", 0.8419, 0.8401, 0.3979], ["La", 0.4872, 0.7353, 0.3422], ["O", 0.6881, 0.498, 0.436], ["O", 0.1816, 0.3571, 0.7473], ["O", 0.1777, 0.4826, 0.6427], ["O", 0.1267, 0.8688, 0.2694], ["La", 0.8959, 0.8022, 0.3122], ["O", 0.4992, 0.087, 0.4671], ["La", 0.342, 0.7367, 0.6321], ["O", 0.7968, 0.8556, 0.5908], ["Sc", 0.8, 0.0029, 0.4147], ["Sc", 0.4675, 0.8213, 0.7577], ["O", 0.5177, 0.2827, 0.5553], ["Sc", 0.5253, 0.4622, 0.3864], ["Sc", 0.512, 0.469, 0.5797], ["O", 0.2133, 0.6611, 0.4563], ["La", 0.5878, 0.5311, 0.2566], ["O", 0.3715, 0.3466, 0.638], ["O", 0.0045, 0.1704, 0.6289], ["O", 0.9678, 0.4619, 0.3361], ["O", 0.1968, 0.0835, 0.5789], ["Sc", 0.9311, 0.3074, 0.3974], ["O", 0.8786, 0.5187, 0.5479], ["O", 0.335, 0.8586, 0.3823], ["O", 0.1465, 0.2326, 0.8973], ["O", 0.8746, 0.2352, 0.7448], ["O", 0.9439, 0.4831, 0.4426], ["O", 0.0784, 0.3669, 0.5428], ["O", 0.8433, 0.1768, 0.4589], ["La", 0.1121, 0.7594, 0.7695], ["La", 0.727, 0.3225, 0.4943], ["O", 0.9903, 0.5165, 0.7525], ["O", 0.2858, 0.782, 0.7151], ["O", 0.7403, 0.1709, 0.5615], ["O", 0.8005, 0.9166, 0.7064], ["La", 0.184, 0.2457, 0.3544], ["O", 0.0409, 0.5781, 0.2227], ["O", 0.5905, 0.0135, 0.7322], ["O", 0.9824, 0.4014, 0.8677], ["O", 0.5446, 0.4716, 0.8886], ["O", 0.128, 0.003, 0.3638], ["O", 0.725, 0.2856, 0.3899], ["O", 0.7326, 0.1739, 0.8427], ["La", 0.4038, 0.4594, 0.7173], ["Sc", 0.1732, 0.8883, 0.5677], ["La", 0.0272, 0.9742, 0.668], ["O", 0.4655, 0.8367, 0.5162], ["O", 0.594, 0.9142, 0.6112], ["Sc", 0.5955, 0.441, 0.8169], ["Sc", 0.5417, 0.0205, 0.5544], ["O", 0.8322, 0.6567, 0.2333], ["Sc", 0.0438, 0.3984, 0.7103], ["O", 0.6414, 0.6203, 0.5271], ["O", 0.9196, 0.7507, 0.4933], ["Sc", 0.0363, 0.9047, 0.4345], ["O", 0.834, 0.5746, 0.8332], ["Sc", 0.8567, 0.3738, 0.8077], ["La", 0.9205, 0.0997, 0.5342], ["Sc", 0.2573, 0.9471, 0.3332], ["Sc", 0.6092, 0.7883, 0.5471], ["O", 0.6238, 0.8461, 0.8038], ["Sc", 0.3529, 0.8671, 0.4611], ["Sc", 0.7497, 0.0573, 0.7885], ["O", 0.922, 0.7313, 0.72], ["O", 0.6835, 0.5891, 0.6333], ["Sc", 0.0317, 0.6439, 0.4934], ["Sc", 0.8253, 0.5019, 0.3795], ["O", 0.4026, 0.3, 0.7878], ["La", 0.4561, 0.1267, 0.7496], ["O", 0.011, 0.7131, 0.3802], ["Sc", 0.3928, 0.1677, 0.6271], ["O", 0.1493, 0.4237, 0.3976], ["O", 0.6239, 0.9612, 0.3777], ["O", 0.0745, 0.9514, 0.7843], ["O", 0.9422, 0.1481, 0.3633], ["O", 0.4856, 0.7009, 0.701], ["Sc", 0.7233, 0.6976, 0.4567], ["La", 0.7469, 0.1392, 0.6604], ["O", 0.6526, 0.7452, 0.2835], ["O", 0.4737, 0.6342, 0.5963], ["La", 0.9066, 0.1997, 0.8995], ["Sc", 0.8309, 0.6898, 0.572], ["Sc", 0.0941, 0.486, 0.2784], ["Sc", 0.5552, 0.1001, 0.3858], ["O", 0.2496, 0.6407, 0.3136], ["O", 0.35, 0.3268, 0.4244], ["O", 0.2721, 0.0813, 0.6912], ["O", 0.0086, 0.796, 0.6126], ["O", 0.3257, 0.3725, 0.5369], ["O", 0.4219, 0.4647, 0.3209], ["O", 0.1277, 0.3212, 0.2651], ["Sc", 0.1384, 0.6242, 0.3819], ["La", 0.2839, 0.4929, 0.4742], ["O", 0.7403, 0.8897, 0.485], ["La", 0.3218, 0.177, 0.4952], ["O", 0.4307, 0.1241, 0.3362], ["O", 0.3703, 0.9751, 0.5955], ["O", 0.6722, 0.3407, 0.774], ["O", 0.5238, 0.6293, 0.4179], ["O", 0.1959, 0.8991, 0.4855], ["O", 0.9068, 0.0574, 0.8308], ["O", 0.899, 0.3925, 0.653], ["O", 0.5714, 0.2248, 0.6695], ["La", 0.777, 0.4961, 0.698], ["O", 0.0671, 0.0796, 0.4673], ["H", 0.8969, 0.6217, 0.2269], ["H", 0.1198, 0.6461, 0.2028], ["H", 0.107, 0.7872, 0.2488], ["H", 0.0613, 0.2436, 0.2441], ["H", 0.5888, 0.5357, 0.917], ["H", 0.4035, 0.9201, 0.8455], ["H", 0.8577, 0.5857, 0.87], ["H", 0.2344, 0.3132, 0.9076]]}, "definitions": "The barrier for holes is the channel's valence edge less the insulator's, and that for electrons is the insulator's conduction edge less the channel's. By our own rule, the glass's valence edge passes over one filled level for every 20 anions, which in oxides usually puts it 0.2 to 0.7 eV under the highest, and with nitrogen can put it further. Its conduction edge passes over up to as many empty levels that are spread over fewer than ten atoms.", "run_times": ["r²SCAN and HSE06 on the channel in our DFT code, 2 runs (3 to 12 atoms): 8 to 30 s each on 16 vCPUs (AMD EPYC, Intel Xeon).", "melt, quench and vibrations of the glass with PET-MAD, 6 runs (100 atoms): 1,692 to 2,012 s each on 4 vCPUs (AMD EPYC).", "r²SCAN relaxation of the glass in our DFT code, 6 runs (100 atoms): 200 to 399 s each on 16 vCPUs (AMD EPYC, Intel Xeon).", "levels of the glass in our DFT code, once with HSE06 and twice with dielectric-dependent PBE0, 6 runs (100 atoms): 235 to 506 s each on 16 vCPUs (AMD EPYC, Intel Xeon).", "melt and quench of the film with PET-MAD, 16 runs (122 atoms): 839 to 2,504 s each on 4 vCPUs (AMD EPYC, Intel Xeon).", "relaxation of the sheet on the film with PET-MAD and D3, 16 runs (158 atoms): 248 to 758 s each on 4 vCPUs (AMD EPYC, Intel Xeon).", "r²SCAN+rVV10 relaxation of the stack in our DFT code, 15 runs (158 atoms): 78 to 184 s each on 16 vCPUs (AMD EPYC, Intel Xeon).", "r²SCAN+rVV10 relaxation of the stack in our DFT code, with no result as it stopped with an error, 2 runs: 358 to 585 s each on 16 vCPUs (AMD EPYC)."]}